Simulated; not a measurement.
{"formula": "La5Sn2", "space_group": "C2/c", "property": "magnetic ground state among collinear orders", "method": {"name": "r²SCAN", "program": "dft", "known_error": "On metals with no moment on V to Ni or in an f shell in our tests, it told rightly whether a magnet has a net moment or is an antiferromagnet in 4 of 7, gave moments to 7 of 18 that have no magnetic order, and made weak magnets' moments several times too large. Its competing phases and elements may have used any of our builds. Put on one zero, their energies agreed within 0.13 meV per atom in nine of ten, but about one magnetic run in fifty ended in another state."}, "notes": ["The values leave out spin–orbit coupling."], "structure": {"cell": {"a": 16.727, "b": 6.11, "c": 9.279, "beta": 95.59}, "sites": [["La", "4e", 0, 0.2327, 0.25], ["La", "8f", 0.1094, 0.3023, 0.9399], ["La", "8f", 0.2227, 0.0829, 0.3249], ["Sn", "8f", 0.0937, 0.2025, 0.5906]], "relaxed_in": "r²SCAN", "starting_structure": "a calculated one from the Alexandria database"}, "values": {"magnetic_order": "none", "kind_of_order_is_decided_in_this_method": true, "net_moment_μB_per_formula_unit": 0.0}, "ground_state": {"method": "r²SCAN", "program": "dft", "energy_above_hull_meV_per_atom": 51}, "notes_on_the_results": {"notes": ["No lower state came from starting with parallel or opposed spins."]}}